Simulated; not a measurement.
{"formula": "BaMn2Sb2", "space_group": "I4/mmm", "property": "sound speeds, the Debye temperature, and rough estimates of the thermal conductivity", "method": {"name": "Christoffel's equation for sound, starting from the crystal as relaxed in PBEsol", "program": "dft", "run_in": "PBEsol", "by_quantity": ["Debye temperature, longitudinal speed of sound, transverse speed of sound: PBEsol, from the elastic constants"], "in_general": "The elastic constants, from strained cells in the ground state's own method, give the speeds and the Debye temperature. Cahill's model gives the conductivity of a glass, and Slack's formula a rough one for the crystal, with no scattering calculated and the anharmonicity guessed from Poisson's ratio. In our test on 51 measured crystals, with r²SCAN's elastic constants, Slack's was typically off by a factor of 2.6, either way. The ground state's own program gives the stresses. Our own scripts fit the elastic constants to them, and apply the published formulas."}, "structure": {"cell": {"a": 4.294, "c": 13.706}, "sites": [["Ba", "2a", 0, 0, 0], ["Mn", "4d", 0, 0.5, 0.25], ["Sb", "4e", 0, 0, 0.3634]], "relaxed_in": "PBEsol", "starting_structure": "a calculated one from the Materials Project"}, "values": {"longitudinal_sound_speed_of_a_polycrystal_in_km/s": 3.39, "shear_sound_speed_of_a_polycrystal_in_km/s": 1.85, "Debye_mean_of_the_sound_speeds_in_km/s": 2.05, "highest_sound_speed_in_any_direction_in_km/s": 3.59, "lowest_sound_speed_in_any_direction_in_km/s": 1.48, "acoustic_impedance_of_a_polycrystal_in_MRayl": 21.8, "Debye_temperature_from_the_elastic_constants_in_K": 208, "least_lattice_thermal_conductivity_at_300_K_by_Cahill's_model_in_W/(m_K)": 0.44, "lattice_thermal_conductivity_at_300_K_by_Slack's_formula_in_W/(m_K)": null}, "notes_on_the_results": {"notes": ["Sound, from the elastic constants by the DFT code's PBEsol: in a polycrystal 3.39 km/s lengthwise and 1.85 in shear, from a bulk modulus of 44.4 GPa, a shear modulus of 22.1 GPa and a density of 6.45 g/cm³. Its acoustic impedance is 21.8 MRayl.", "The three waves' speeds in km/s are 3.58, 2.04 and 1.97 along a; 2.84, 1.97 and 1.97 along c. Over all directions they range from 1.48 to 3.59.", "Debye temperature: 208 K, from a mean speed of 2.05 km/s, which is over the single crystal's directions and weights the slowest waves most.", "Cahill's model gives 0.44 W/(m K) at 300 K for the conductivity that its lattice would have as a glass, which is roughly the least that it could have.", "In PBEsol it is a metal, whose electrons carry and scatter heat, so Slack's estimate is left out."]}, "run_times": {"this_calculation": ["PBEsol relaxation in a fixed cell for the elastic constants, 5 runs (5 atoms, 16×16×16 k-mesh, spin-polarised): from 31 s (1 step) to 12 min (5 steps) on 16 vCPUs, summing to 28 min."]}}